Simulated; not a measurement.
{"formula": "K4In2Si8O21", "space_group": "P2_1/c", "property": "spin–orbit splittings at the band edges", "method": {"name": "r²SCAN with spin–orbit coupling", "program": "dft", "known_error": "In our tests on 11 semiconductors with no atom heavier than tellurium, r²SCAN's split-off energies were typically 5% under the measured ones (in Carrier and Wei, arXiv:cond-mat/0403409), while its gaps are usually too narrow, and its spin splittings have had only one test against measurement (Sakano et al., arXiv:1205.3005)."}, "notes": ["The bands, and so the gap, were made self-consistent with spin–orbit coupling, with no atom moved.", "The crystal has an inversion, which with time reversal keeps every level twofold, so no band's spins are split.", "Coordinates of k are in the reciprocal axes of the conventional cell.", "The remaining notes are on the crystal's structure and ground state.", "The gap in r²SCAN is typically 20 to 30% too narrow, by our tests."], "structure": {"cell": {"a": 8.393, "b": 11.544, "c": 13.405, "beta": 128.36}, "sites": [["K", "4e", 0.2793, 0.1426, 0.7949], ["K", "4e", 0.2994, 0.5323, 0.8069], ["In", "4e", 0.24, 0.6668, 0.0408], ["Si", "4e", 0.1128, 0.6734, 0.2866], ["Si", "4e", 0.188, 0.542, 0.5042], ["Si", "4e", 0.2069, 0.1311, 0.4981], ["Si", "4e", 0.4759, 0.1639, 0.1653], ["O", "2a", 0, 0, 0], ["O", "4e", 0.0604, 0.1493, 0.5346], ["O", "4e", 0.0994, 0.5608, 0.3564], ["O", "4e", 0.1056, 0.1815, 0.3543], ["O", "4e", 0.1579, 0.7091, 0.8607], ["O", "4e", 0.2878, 0.0028, 0.5089], ["O", "4e", 0.2833, 0.6412, 0.2684], ["O", "4e", 0.297, 0.6534, 0.5905], ["O", "4e", 0.3476, 0.0654, 0.0549], ["O", "4e", 0.4122, 0.2118, 0.5938], ["O", "4e", 0.4608, 0.1535, 0.2778]], "relaxed_in": "r²SCAN", "starting_structure": "a measured one from the Crystallography Open Database"}, "values": {"r²SCAN_gap_without_the_coupling_eV": 4.59, "r²SCAN_gap_with_the_coupling_eV": 4.6, "valence_top_at": "near k = (0.5, 0.25, 0)", "conduction_bottom_at": "Γ", "valence_spin_splitting_meV": 0, "valence_spin_splitting_coefficient_α_eV_Å": 0, "conduction_spin_splitting_meV": 0, "conduction_spin_splitting_coefficient_α_eV_Å": 0}, "ground_state": {"method": "r²SCAN", "program": "dft", "energy_above_hull_meV_per_atom": 0, "magnetic_order": "none"}, "notes_on_the_results": {"notes": ["Without the coupling, neither edge is a threefold level that lies clear of the other bands, so no split-off energy is given."]}, "run_times": {"this_property": ["r²SCAN+SOC single point with band energies (70 atoms, 12 k-points, with a search for the band edges over many further k-points): 64 s on 16 vCPUs (AMD EPYC)."]}}